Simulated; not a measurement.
{"formula": "Sr2NiSi", "space_group": "R3m", "property": "electric field gradients and quadrupole couplings", "method": {"name": "r²SCAN+rVV10", "program": "our DFT code", "known_error": "In our tests on 74 crystals, none a known magnet or with a U, 83 quadrupole couplings lay typically 10% from the measured ones, but small ones can be far off, and in four salts with nearly degenerate d orbitals Fe's Mössbauer splittings were mostly 1.6 to 3 times too large."}, "notes": ["The gradients are for atoms at rest. Vzz is the tensor's principal value of largest size. A coupling is the size of eQVzz/h, for the isotope's tabulated quadrupole moment Q (Stone, IAEA, INDC(NDS)-0833, 2021). A site's number counts its element's sites in the structure's order.", "The gradient at Ni is less sure than the known error says. In our repeats of gradients over 0.3 × 10²¹ V/m² that passed our other checks, our DFT code's and VASP's sizes differed by over a quarter at 17 of 48 sites of Ni and 12 of 44 of Ir, against 4% of all others.", "The gradients are those of the magnetic state, whose order, uneven filling of the orbitals or slight distortion can give a site a gradient or an asymmetry that the structure's symmetry forbids. Where it makes a site's atoms differ, the largest is given. An NQR line leaves out the hyperfine field of that order, which would split it."], "caution": "Some of these results are doubtful; see the notes after them.", "values": {"sites": {"Sr1": {"Vzz_1e21_V_per_m2": -2.05, "asymmetry": 0.41, "isotope": "87Sr", "quadrupole_coupling_size_MHz": 15.1, "highest_NQR_line_MHz": 2.49}, "Sr2": {"Vzz_1e21_V_per_m2": -1.73, "asymmetry": 0.34, "isotope": "87Sr", "quadrupole_coupling_size_MHz": 12.7, "highest_NQR_line_MHz": 2.1}, "Ni": {"Vzz_1e21_V_per_m2": 3.5, "asymmetry": 0.02, "Vzz_axis": "along c", "isotope": "61Ni", "quadrupole_coupling_size_MHz": 13.7, "highest_NQR_line_MHz": 6.85}, "Si": {"Vzz_1e21_V_per_m2": 1.6, "asymmetry": 0.07}}}, "structure": {"cell": {"a": 4.115, "c": 24.467}, "sites": [["Sr", "3a", 0, 0, 0], ["Sr", "3a", 0, 0, 0.1697], ["Ni", "3a", 0, 0, 0.4178], ["Si", "3a", 0, 0, 0.7517]], "relaxed_in": "r²SCAN+rVV10", "starting_structure": "a calculated one from the Alexandria database"}, "ground_state": {"method": "r²SCAN+rVV10", "program": "our DFT code", "energy_above_hull_meV_per_atom": 59, "magnetic_order": "antiferromagnetic"}, "notes_on_the_results": {"notes": ["By Löwdin's projections, Ni's d orbitals hold 8.90 electrons, and dxy + dx²−y² − (dxz + dyz)/2 − dz² is −0.14, with z along the axis of Vzz. These counts move charge from anions to cations, so they compare only between sites with like neighbours, and to about 0.03 electron. A positive imbalance makes Vzz more positive, but uneven p orbitals, which aren't counted, often outweigh it.", "At Sr1, Sr2 and Si, a coarser mesh of k-points may change the gradient by up to a quarter, or by 0.04 × 10²¹ V/m² where it is small.", "The remaining notes are on the crystal's structure and ground state.", "Each spin is spread over several atoms or lies between them. The spin density's absolute value adds up to 0.49 μB per formula unit, and the moments within atomic spheres, without their signs, to 0.05. The state that counts as parallel spins has a net moment of 0.23 μB per formula unit, though part of that state's own spin density is opposed, so that its absolute value adds up to 0.34. DFT often gives a metal weak moments that the real one lacks, so this one's may not be real.", "In its magnetic order, a distortion strains the crystal by up to 1.1% and shifts atoms by up to 0.05 Å, which is averaged out in the structure that is given."]}, "run_times": {"this_property": ["Our DFT code, r²SCAN+rVV10 single point with electric field gradients, 4 runs (8 atoms, spin-polarised): from 4.0 min (800 k-points) to 23 min (1,690 k-points) on 16 vCPUs (Intel Xeon), summing to 39 min.", "Our DFT code, r²SCAN+rVV10 single point, 2 runs (8 atoms, 1,024 k-points, spin-polarised): 10 to 11 min each on 16 vCPUs (Intel Xeon).", "Together these used 16 vCPU-hours."]}}